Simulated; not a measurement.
{"formula": "GeSe", "space_group": "Fm-3m", "property": "effective masses", "method": {"name": "HSE06 with spin–orbit coupling and without phonons, as the bare bands' conductivity masses, averaged over each edge's carriers at 300 K", "program": "dft"}, "notes": ["The remaining notes are on the crystal's structure and ground state.", "A real form can lie above another if it is made at high pressure or temperature. DFT can also misrank two forms, as r²SCAN puts rutile above anatase, and hcp Co above bcc."], "caution": "Some of these results are doubtful; see the notes after them.", "structure": {"cell": {"a": 5.619}, "sites": [["Ge", "4a", 0, 0, 0], ["Se", "4b", 0.5, 0.5, 0.5]], "relaxed_in": "r²SCAN", "starting_structure": "a calculated one from the Materials Project"}, "values": {"electron_mass_mₑ": 0.14, "electron_density_of_states_mass_mₑ": 0.27, "effective_density_of_conduction_states_at_300_K_per_cm3": 3.5e+18, "hole_mass_mₑ": 0.046, "hole_density_of_states_mass_mₑ": 0.1, "effective_density_of_valence_states_at_300_K_per_cm3": 8.5e+17}, "ground_state": {"method": "r²SCAN", "program": "dft", "energy_above_hull_meV_per_atom": 100, "magnetic_order": "none"}, "notes_on_the_results": {"notes": ["Electrons at 300 K, from the DFT code's levels in HSE06, with spin–orbit coupling. The sums are on a k-mesh of 442,368 points, which is filled where there are carriers. HSE06's levels were found at 97 distinct points, and give a gap of 0.13 eV. The electrons lie in four valleys at L.", "Over all their valleys, the conductivity mass is 0.14 mₑ in all directions. The density-of-states mass is 0.27 mₑ, and so the complexity factor is 2.7, which is that mass over the conductivity mass's harmonic mean in all three directions, both unrounded, to the power 3/2. Among the calculated states within 0.1 eV of the edge, the next band lies at least 0.47 eV higher at the same wavevector.", "The least direct gap is only 0.13 eV. Light masses often go nearly as that gap, and then share HSE06's error in it. Their mean at 300 K can be well above the mass at the edge itself.", "Holes at 300 K, from the DFT code's levels in HSE06, with spin–orbit coupling. The sums are on a k-mesh of 1,492,992 points, which is filled where there are carriers. HSE06's levels were found at 86 distinct points, and give a gap of 0.13 eV. The holes lie in four valleys at L.", "Over all their valleys, the conductivity mass is 0.046 mₑ in all directions. The density-of-states mass is 0.10 mₑ, and so the complexity factor is 3.4, which is that mass over the conductivity mass's harmonic mean in all three directions, both unrounded, to the power 3/2. Among the calculated states within 0.1 eV of the edge, the next band lies at least 2.44 eV lower at the same wavevector.", "The remaining notes are on the crystal's structure and ground state.", "Another structure of this formula, one from Alexandria in space group R-3m, whose strongest bonds, judged by their lengths, form layers, lies 97 meV per atom below the crystal.", "The ground state's bands, in r²SCAN, touch or overlap only slightly, and that functional can close a real gap."], "on_the_method": {"known_error": "We have no test on so narrow a gap, and in our tests on 15 crystals without moments and with gaps over 1 eV, HSE06's electron masses were typically 10% from the measured ones, while holes' are less sure."}}, "run_times": {"this_property": ["HSE06 single point with band energies, 4 runs (2 atoms, 7×7×7 k-mesh): from 12 s (bands at 2 k-points) to 15 s (bands at 3 k-points) on 16 vCPUs (AMD EPYC), summing to 53 s.", "r²SCAN single point with band energies, 2 runs (2 atoms, 5×5×5 k-mesh, bands at 44 k-points): 1 to 2 s each on 4 vCPUs (AMD EPYC).", "HSE06+SOC single point with band energies, 24 runs (2 atoms, 6×6×6 k-mesh): from 27 s (bands at 1 k-point) to 3.2 min (bands at 13 k-points) on 16 vCPUs, summing to 34 min.", "Together these used 9.2 vCPU-hours."]}}